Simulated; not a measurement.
{"formula": "BaYCuSe3", "space_group": "Cmcm", "property": "point defect", "of": {"defect": "F on Se's site", "site": ["Se", "8f", 0, 0.3648, 0.5616]}, "method": {"name": "HSE06 supercell at one k-point, with the atoms held where r²SCAN+rVV10 left them after a search in PBEsol, and corrected for its size", "program": "VASP 6.6.1, with our DFT code for the band gap and the permittivities, and pydefect 0.10.1 for the correction"}, "notes": ["Charges from +1 to −1 were calculated, in a supercell of 60 atoms whose images lie 10.6 Å apart. There, at one mean-value k-point, away from Γ, VASP relaxed twelve defect structures with PBEsol, and then, with r²SCAN+rVV10, the best at each charge that the defect held. A relaxation stops, often at its first step in the second functional, once it is predicted to gain under 4 meV more in the first or 8 meV in the second, and that gain is counted. One that runs out of steps may have up to 50 meV left. The size correction (after Kumagai and Oba) uses a static permittivity of 12.4 to 15.9 by axis. Of two sites it is on the one that is lowest at a charge of +1, by 0.12 eV in PBEsol. Its other charges were started only there, and on another site its levels may differ.", "Only the nearest neighbours are listed, so longer bonds may be left out.", "A shallow level's depth isn't the hybrid's own, since the model takes its mass and permittivity from the study in r²SCAN.", "The remaining notes are on the crystal's structure and ground state.", "r²SCAN+rVV10 puts Cu's and Ag's filled d levels too high, so such a compound's gap is typically 0.6 to 1.1 eV too narrow, and can close."], "caution": "Some of these results are doubtful; see the notes after them.", "values": {"host_band_gap_eV": 1.78, "stable_charges": [1, 0], "transition_levels": [{"charges": "+1/0", "above_valence_band_eV": 1.74, "below_conduction_band_eV": 0.04, "kind": "shallow donor"}]}, "structure": {"cell": {"a": 4.148, "b": 13.908, "c": 10.591}, "sites": [["Ba", "4c", 0, 0.2538, 0.25], ["Y", "4a", 0, 0, 0], ["Cu", "4c", 0, 0.533, 0.25], ["Se", "4c", 0, 0.9321, 0.25], ["Se", "8f", 0, 0.3648, 0.5616]], "relaxed_in": "r²SCAN+rVV10", "starting_structure": "a calculated one from the Materials Project"}, "ground_state": {"method": "r²SCAN+rVV10", "program": "our DFT code", "energy_above_hull_meV_per_atom": 0, "magnetic_order": "none"}, "notes_on_the_results": {"notes": ["VASP then ran HSE06 on three of the defect's structures and on the perfect cell, with the atoms held. Those are the states that were stable in r²SCAN or might become so, and the hybrid hasn't tested any other charge. The valence-band top is the perfect cell's highest level, moved by r²SCAN's step from its k-point to the true top, and the gap of 1.8 eV is HSE06's by our DFT code.", "As the Fermi level rises through the gap, the defect's charge goes from +1 to 0. (+1/0) is shallow: no deeper state of its electron was found, and a hydrogen-like model with a calculated band mass of 0.57 free-electron masses binds it by roughly 0.038 eV. No negative state was found to be stable in the gap (though the crossing (+1/−1) lies only 0.35 eV inside the conduction band).", "Counting from the valence-band top, the study from r²SCAN+rVV10's energies, in the same gap, has (+1/0) shallow, about 0.038 eV from the conduction-band bottom by a hydrogen-like model.", "At a charge of +1, it has 2 Y at 2.29 Å, where Se had 1 Cu at 2.45 Å, 2 Y at 2.87 Å and 2 Ba at 3.32 Å (of which 2 Ba are now 4.00 Å away and 1 Cu is now 2.87 Å away), and lies 0.8 Å off the site.", "In HSE06 some of the charge is in a band at a charge of 0, so that state is left out.", "At a charge of −1 the extra electrons spread widely from each of the search's usual starting structures that settled in PBEsol, whose conduction band lies too low. So four distorted starting structures were relaxed again at a k-point where that band lies 0.48 eV higher. The lowest structure that kept those electrons localised was relaxed in r²SCAN+rVV10 at the usual k-point, and kept them there too.", "These further numbers aren't settled. A state at a charge of 0 isn't counted, since some of the charge is in a band. If it is counted, then by HSE06's own states, at +1, 0 and −1, (+1/0) lies 0.16 eV inside the conduction band. The energy of so spread an electron depends on the cell. At its one k-point, the perfect crystal's lowest empty level lies 0.36 eV above the conduction-band bottom, and the electron gains up to 0.09 eV by exchange with itself."], "on_the_method": {"known_error": "Twenty donors' levels were 0.13 eV from measured ones on average, but the eight deeper than 0.1 eV were 0.3 off and the worst 1.2."}}, "run_times": {"this_property": ["Our DFT code, r²SCAN single point, 2 runs (12 atoms): 16 s (144 k-points) and 19 s (48 k-points) on 4 vCPUs (AMD EPYC).", "Our DFT code, r²SCAN single point with band energies, 2 runs (12 atoms, 48 k-points): 17 s (bands at 8 k-points) and 29 s (bands at 52 k-points) on 4 vCPUs (AMD EPYC).", "Our DFT code, HSE06 single point with band energies (12 atoms, 81 k-points, bands at 2 k-points): 4.0 min on 16 vCPUs (AMD EPYC).", "Our DFT code, r²SCAN single point with band energies (12 atoms, 96 k-points, bands at 4 k-points): 18 s on 4 vCPUs (AMD EPYC).", "Our DFT code, r²SCAN DFPT Γ-point phonons, permittivity and Born charges with their ground state (12 atoms, 96 k-points, further k-points of its own for the field's response): 79 s on 16 vCPUs (AMD EPYC).", "pydefect, finite-size charge corrections, 14 runs: 2 to 3 s each on 4 vCPUs (AMD EPYC), summing to 35 s.", "Its runs, timed or not, include those on the perfect crystal, and the semilocal search for the defect's structures."]}}